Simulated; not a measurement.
{"formula": "LuAgO2", "space_group": "R-3m", "property": "elastic stiffness", "method": {"name": "r²SCAN, from the stresses under strains of about 1% with the atoms relaxed, at 0 K", "program": "dft", "known_error": "In our tests of r²SCAN on semiconductors and insulators without moments, the bulk modulus was typically 6% from the measured one (167 crystals), and the shear modulus 4%, mostly too high (57)."}, "notes": ["The constants are the independent ones, in Voigt's notation, with x along a and y in the plane of a and b.", "The first three moduli are a polycrystal's, as Hill's means of Reuss's and Voigt's bounds, and they give the sound speeds and the Debye temperature. The hydrostatic bulk modulus is a single crystal's, in the limit of zero pressure. The minimum conductivity is Cahill's estimate of what vibrations alone would carry in the same solid fully disordered, at high temperature, and isn't the crystal's.", "An elastically stable crystal can still have unstable vibrations.", "The remaining notes are on the crystal's structure and ground state.", "r²SCAN puts Cu's and Ag's filled d levels too high, so such a compound's gap is typically 0.8 to 1.5 eV too narrow, and can close."], "caution": "Some of these results are doubtful; see the notes after them.", "values": {"bulk_modulus_GPa": 123, "shear_modulus_GPa": 33.6, "young_modulus_GPa": 92.4, "poisson_ratio": 0.37, "elastically_stable": true, "elastic_constants_GPa": {"C11": 191, "C12": 62.6, "C13": 83.8, "C33": 296, "C44": 10.0, "C14": -1.1}, "density_g_per_cm3": 8.38, "hydrostatic_bulk_modulus_GPa": 120, "bulk_modulus_bounds_GPa": [120, 127], "shear_modulus_bounds_GPa": [20.5, 46.7], "universal_anisotropy_index": 6.4, "bulk_over_shear_modulus": 3.66, "young_moduli_along_x_y_z_GPa": [158, 158, 241], "linear_compressibilities_along_x_y_z_per_TPa": [3.48, 3.48, 1.41], "longitudinal_sound_speed_km_per_s": 4.48, "transverse_sound_speed_km_per_s": 2.0, "mean_sound_speed_km_per_s": 2.26, "debye_temperature_K": 269, "minimum_lattice_thermal_conductivity_W_per_m_K": 0.76}, "structure": {"cell": {"a": 3.4, "c": 18.7}, "sites": [["Ag", "3a", 0, 0, 0], ["Lu", "3b", 0, 0, 0.5], ["O", "6c", 0, 0, 0.1106]], "relaxed_in": "r²SCAN", "starting_structure": "a calculated one from the Materials Project"}, "ground_state": {"method": "r²SCAN", "program": "dft", "energy_above_hull_meV_per_atom": 0, "magnetic_order": "none"}, "notes_on_the_results": {"notes": ["The crystal is so anisotropic that its polycrystal's shear modulus, and what follows from that, is only a rough guide."]}, "run_times": {"this_property": ["r²SCAN relaxation in a fixed cell for the elastic constants, 5 runs (4 atoms, 338 k-points): from 9 s (1 step) to 20 s (3 steps) on 4 vCPUs (AMD EPYC), summing to 79 s."]}}